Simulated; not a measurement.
{"film": "amorphous InGaZnO₄ (cooled at 3 K/ps)", "defect": "an added O₂ molecule", "series": "O₂ molecules in amorphous InGaZnO₄ (cooled at 3 K/ps), from site to site", "method": "Plane-wave PAW DFT in our DFT code, at the one k-point (¼, ¼, ¼) and at the film's own fixed lattice. r²SCAN found the structures, with the middle of a smooth cutoff at 330 eV in the searches and then at 540 eV. HSE06, DD-PBE0 and HISS are single points at those structures, at 510 eV. DD-PBE0 has 1/ε∞ = 0.275 of exact exchange, by the film's calculated ε∞, and HISS is a double range-separated hybrid. An even number of electrons was relaxed without spin, and then tested for a lower magnetic state in r²SCAN, but not in the hybrids. \"HSE06, relaxed\" is no single point, but has each structure converged again in HSE06. At each charge DFT relaxed starting structures about the site. Where a first round of those gave a form of the wanted sort, with an even number of electrons, a learned potential proposed more. The lowest form of that sort was taken, which needn't be the lowest in the cell. Where hops were searched, it then settled, step by step, into any lower minimum that it reaches with its charge kept, either over less than 0.2 eV or, if that minimum is no hop away, by a way no higher than its lowest hop. The film wasn't annealed about it. The two added O stay bonded: as a molecule at 0, a superoxide at −1 and a peroxide at −2. Unlike other even forms, the molecule was relaxed with spin, as a triplet, and has to keep at least 1.4 of its spin of 2 on its own atoms. Two separate added O may lie lower, and so may the charge −4, as two oxide ions. The first starts lay within about 3.5 Å of the chosen O, and were followed wherever they relaxed to. No dispersion correction was added, which would lower a molecule's energy in the film. Its turning and rattling are treated as harmonic vibrations, which is crude in a wide void. A hop moves the defect by over 1.5 Å, or changes which anions are bonded to each other. It keeps its charge all the way, and in r²SCAN has a barrier back of at least 0.15 eV. Ways on which the charge leaves for a band weren't aimed at, and don't count. A hop may only cross the void that it's in, and leaving that can take several times as much, so the lowest doesn't show how mobile it is. It starts beside its cell's widest void, so the barriers to leaving that are probably higher than those between narrower places. Only the triplet's moves to other voids were aimed at, and at most sites only to those in which the molecule has at least 1.6 of its spin. That shuts out narrow voids, and any where it shares its spin with the film's O. A way counts if it keeps 1.4 at every minimum, though it may have less at a saddle. Splitting, or bonding to the film's O as a singlet, may be easier. A hop's barrier is r²SCAN's highest saddle over the start, with no zero-point energy or correction for images. Where it has several, those within 0.1 eV of that one were tested too, and some lower ones, as where its prefactor is large. Its rate adds the waiting time over any of them that lengthens the wait by a quarter or more in some method. An untested one may still be the slowest. A rate is along that one way, and counts no time in any minimum but the start. A hop's end may fall further. A single hop may be undone, so these aren't the activation energies of diffusion. Climbing-image nudged elastic bands (NEBs) ran towards the likeliest neighbouring minima. A saddle was sought at each hump, and any that converged was relaxed down both sides, until saddles, or NEBs with no hump, joined the two ends, or a few rounds had run. The lowest hops found are given, with each sort of end in turn. Rates are from harmonic transition-state theory with quantum modes and no thermal expansion, times Skodje and Truhlar's tunnelling factor for a parabolic barrier. A prefactor is one saddle's rate divided by exp(−barrier/kT), so it includes the zero-point energy, which the barrier leaves out. Every method's rate has r²SCAN's prefactor, in which any other mode within 15 cm⁻¹ of zero counts as 15. The modes are the whole cell's, at the lower cutoff. Structures and charges are r²SCAN's. A way that was still unjoined after a few rounds of NEBs was dropped, unless those put it under every joined hop, in which case more were run. In, Ga and Zn count as bonded to O, F or N within 2.65, 2.35 and 2.5 Å, and to Cl within 0.35 more. Two anions are bonded within 2.1 Å, or 2.3 with Cl. A metal's count of O leaves out an added O₂. Its bond to O is broken or made if it passes that length by 0.15 Å on both sides.", "film's_making": "The film is modelled by 8 cubic, periodic and stoichiometric cells of 168 atoms, with no surface and no hydrogen of their own. A learned potential cooled each from a melt, at 3 K/ps from 1,900 to 700 K, at no pressure. r²SCAN relaxed the cells to zero pressure, though a cube keeps a shear stress of about 1 GPa, and aged them: it put a vacancy (neutral, and +2) or a proton at each O, or a hydride beside each metal atom, relaxed, undid that and relaxed again, and kept any form that was over 0.04 eV lower with no O–O or metal–metal bond. A wider search can still find lower ones. A sputtered or ALD film isn't made so, and its structure may differ.", "known_errors": "At 14 sites of seven such defects in two compositions, r²SCAN's search was repeated with about twice the starts and paths. Two, of F and Cl in an O's place, found lower starts and hadn't ended. Of the others' 14 lowest barriers, eight stayed within 0.05 eV, and six fell, by 3 to 23%, so a lower hop is often missed. Converged again in cells four times as large, in r²SCAN at the lower cutoff, 13 barriers moved by 0.06 eV (root mean square; 4% of their mean), and one of them by about 20%. Another, which moves 26 atoms, didn't converge there. At the same structures, 94 r²SCAN barriers, none of them O₂'s, differed in VASP by 0.05 eV (root mean square; 4% of their mean), and the oxide ion's by 9%. Against the RPA at the same structures, 131 barriers of F, Cl, N₂ and the oxide ion differed by 8% in r²SCAN, 4% in HSE06, 5% in DD-PBE0 and 14% in HISS (root mean squares, over their mean of 1.3 eV). These defects' prefactors weren't tested, and nor was the harmonic approximation.", "lab_check": "We know of no measured barrier or rate that is surely this defect's, so these values are unchecked.", "cell": {"atoms": "In24 Ga24 Zn24 O96", "side_Å": 12.85, "film's_density_g/cm³": 5.88}, "site": "cell 3, site 87, an O that was chosen beside its cell's widest void", "charges": [{"charge": "0", "start": {"it_is": "a triplet O₂ molecule", "bonds": ["O–O at 1.220 Å"], "its_anions": [{"atom": "O", "its_metals_(and_how_many_O_each_has)": "Zn at 2.43 Å (5 O)", "Bader_charge_e": -0.08, "spin": 0.86}, {"atom": "O", "its_metals_(and_how_many_O_each_has)": "none", "Bader_charge_e": -0.1, "spin": 0.88}]}, "other_charges'_lowest_forms,_with_electrons_at_the_conduction_edge": {"−1": {"away_Å": 0.7, "over_this_start,_with_that_move_but_no_barrier_eV": {"r²SCAN": -0.47, "HSE06": -0.74, "DD-PBE0": -1.15, "HISS": -1.19, "HSE06, relaxed": -0.75}}, "−2": {"away_Å": 0.6, "over_this_start,_with_that_move_but_no_barrier_eV": {"r²SCAN": -0.89, "HSE06": -1.32, "DD-PBE0": -2.11, "HISS": -2.1, "HSE06, relaxed": -1.37}}}, "search": "12 relaxations at neighbouring places, 9 NEBs and 9 saddles, some of which may be the same", "hops": [{"hop": "O₂ moves to another place", "its_move_Å": 4.9, "saddles_on_the_way": 4, "film's_change": {"furthest_move": "O by 5.14 Å", "move_over_0.5_Å": "4 O and 2 Zn", "bonds_broken": "1 In–O and 1 Zn–O", "bonds_made": "5 Zn–O"}, "saddle": {"its_unstable_mode_moves_most": "O", "bonds": ["O–O at 1.242 Å"], "its_anions": [{"atom": "O", "its_metals_(and_how_many_O_each_has)": "Ga at 2.30 Å (4 O)", "Bader_charge_e": -0.14, "spin": 0.8}, {"atom": "O", "its_metals_(and_how_many_O_each_has)": "Zn at 2.25 Å (4 O), In at 2.51 Å (5 O)", "Bader_charge_e": -0.22, "spin": 0.72}], "moving_O's_metals": "Zn at 2.25 Å (4 O), In at 2.51 Å (5 O)", "atoms_within_3.5_Å_of_the_moving_O_xyz": "O 0.00 0.00 0.00; O -0.37 1.02 0.61; Zn 0.57 -2.15 0.32; O 1.91 1.01 -0.98; O -0.29 -1.98 -1.45; In -2.02 -0.55 -1.38; O -1.57 1.47 -1.38; O -0.11 -1.61 2.11; Ga 0.02 0.20 2.73; In 0.29 2.33 -1.61; O 1.51 1.24 2.22; O -2.93 -1.16 0.42; Ga 2.42 2.02 0.67; O -1.67 0.94 2.69", "imaginary_wavenumber_cm⁻¹": 57}, "end": {"it_is": "a triplet O₂ molecule", "bonds": ["O–O at 1.254 Å"], "its_anions": [{"atom": "O", "its_metals_(and_how_many_O_each_has)": "Ga at 2.30 Å (4 O)", "Bader_charge_e": -0.25, "spin": 0.64}, {"atom": "O", "its_metals_(and_how_many_O_each_has)": "Zn at 2.08 Å (4 O)", "Bader_charge_e": -0.14, "spin": 0.81}]}, "end_over_the_start_eV": {"r²SCAN": 1.61, "HSE06": 1.81, "DD-PBE0": 1.84, "HISS": 2.02, "HSE06, relaxed": 1.78}, "barrier_eV": {"r²SCAN": 1.82, "HSE06": 1.99, "DD-PBE0": 2.01, "HISS": 2.16, "HSE06, relaxed": 1.99}, "barrier's_range_across_methods": {"eV": 0.34, "percent_of_their_mean": 17}, "zero-point_change_eV": 0.0, "rates": {"100 °C": {"prefactor_THz": 0.065, "log10_of_the_rate_per_second": {"r²SCAN": -13.8, "HSE06": -16.1, "DD-PBE0": -16.4, "HISS": -18.4, "HSE06, relaxed": -16.1}, "range_in_decades": 4.6}, "250 °C": {"prefactor_THz": 0.058, "log10_of_the_rate_per_second": {"r²SCAN": -6.8, "HSE06": -8.4, "DD-PBE0": -8.6, "HISS": -10.1, "HSE06, relaxed": -8.4}, "range_in_decades": 3.3}, "400 °C": {"prefactor_THz": 0.055, "log10_of_the_rate_per_second": {"r²SCAN": -2.9, "HSE06": -4.2, "DD-PBE0": -4.3, "HISS": -5.4, "HSE06, relaxed": -4.2}, "range_in_decades": 2.5}}, "notes": ["At the saddle, the program warns of unconfirmed_state in r²SCAN."]}], "notes": ["In r²SCAN, HSE06, DD-PBE0, HISS and relaxed HSE06, another charge's lowest form lies under the top of every hop that was found, so it may sooner change its charge in a film that has free electrons. Doing so in place may take more."]}], "note_on_the_runs": "A run of rough relaxations has up to four, with the time of all and the steps of the longest.", "run_times": ["rough r²SCAN relaxations of a search, in our DFT code, 3 runs (170 atoms): 1,909 to 2,663 s each on 8 vCPUs (Intel Xeon).", "rough r²SCAN bands, with their saddles and descents, in our DFT code, 9 runs (170 atoms): 159 to 8,348 s each on 8 vCPUs (AMD EPYC, Intel Xeon).", "r²SCAN saddle search and single point, in our DFT code (170 atoms): 815 s on 16 vCPUs (Intel Xeon).", "single points in HSE06, DD-PBE0, HISS, with the search for lower states, in our DFT code, 2 runs (170 atoms): 290 to 312 s each on one H100.", "HSE06 saddle search and single point, in our DFT code (170 atoms): 137 s on one H100.", "r²SCAN relaxation and single point, in our DFT code (170 atoms): 496 s on 16 vCPUs (Intel Xeon).", "HSE06 relaxation and single point, in our DFT code (170 atoms): 128 s on one H100.", "the whole cell's rough r²SCAN force constants, by finite differences, in our DFT code, 2 runs (170 atoms): 329 to 334 s each on one H100."]}